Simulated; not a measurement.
{"formula": "Ba2Co5P4", "space_group": "C2/m", "property": "magnetic ground state among collinear orders", "method": {"name": "r²SCAN", "program": "dft", "known_error": "On metals of V to Ni other than oxides and halides in our tests, it told rightly whether a magnet has a net moment or is an antiferromagnet in 82 of 96, made strong magnets' net moments 14% too large on average, and gave moments to 13 of 22 that have no magnetic order. Its competing phases and elements may have used any of our builds. Put on one zero, their energies agreed within 0.13 meV per atom in nine of ten, but about one magnetic run in fifty ended in another state."}, "notes": ["The moments are spins alone, and a site's is that within a sphere whose radius is about 0.4 of its atom's shortest bond.", "A label such as Co2 counts that element's sites, in the structure's order.", "r²SCAN puts the magnetic metals Cr, Fe and Co too low in energy beside many of their compounds, so one that has been made can seem unstable, most of all where that element is among its competing phases.", "Plain r²SCAN's moments in the antiferromagnetic metals that we tested were about right where the measured ones are large, but 1 to 2 μB too high where those are about 2 μB or less. Plain r²SCAN also gives moments, small or large, to many metals that have no magnetic order."], "caution": "Some of these results are doubtful; see the notes after them.", "values": {"magnetic_order": "antiferromagnetic", "kind_of_order_is_decided_in_this_method": true, "net_moment_μB_per_formula_unit": 0.0, "site_moments_μB": {"Co2": [0.81, -0.81], "Co3": [0.29, -0.29]}, "list_of_orders": [{"order": "the ground state's order (spins opposed in none of the Co2–Co2 pairs at 2.58 Å, all of the Co3–Co3 pairs at 3.40 Å, half at 5.95 Å and none of the Co2–Co2 pairs at 7.11 Å)", "energy_meV_per_magnetic_atom": -7.9}, {"order": "spins opposed in none of the Co2–Co2 pairs at 2.58 Å, all of the Co3–Co3 pairs at 3.40 Å, none at 5.95 Å and all of the Co2–Co2 pairs at 7.11 Å", "energy_meV_per_magnetic_atom": -6.1}, {"order": "parallel spins (0.2 to 0.5 μB on only 3/5 of the Co)", "energy_meV_per_magnetic_atom": 0}, {"order": "spins opposed in all of the Co1–Co2 pairs at 2.39 Å, none of the Co2–Co2 pairs at 2.58 Å and all at 7.11 Å (0.2 to 0.5 μB on only 3/5 of the Co)", "energy_meV_per_magnetic_atom": 1.8}]}, "structure": {"cell": {"a": 11.724, "b": 3.733, "c": 9.613, "beta": 119.59}, "sites": [["Ba", "4i", 0.3229, 0, 0.3597], ["Co", "2a", 0, 0, 0], ["Co", "4i", 0.1652, 0, 0.9241], ["Co", "4i", 0.4703, 0, 0.8097], ["P", "4i", 0.0276, 0, 0.3027], ["P", "4i", 0.3604, 0, 0.9483]], "relaxed_in": "r²SCAN", "starting_structure": "a calculated one, made by putting other elements into a structure from the Materials Project or the Crystallography Open Database and relaxing it with the learned potential PET-OMat"}, "ground_state": {"method": "r²SCAN", "program": "dft", "energy_above_hull_meV_per_atom": 60}, "notes_on_the_results": {"notes": ["By their coarse meshes of k-points, the list's energies can be several meV off.", "Spins are parallel out to 3.73 Å, and opposed in all of the Co2–Co2 pairs at 4.77 Å and in none at 5.88 Å. That leaves out the Co atoms with smaller moments.", "This is the lowest state found from 14 collinear starts. The list's distances and energies, per magnetic atom, are from rougher runs with fewer k-points, on the structure relaxed from parallel spins. With the two compared states relaxed and with the full k-points, this state lies 11.8 meV per magnetic atom below parallel spins. The list leaves out further states, from +12.9 up. The atoms that count as magnetic here are 2/5 of the Co."]}}